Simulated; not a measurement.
{"formula": "Ba4SrAg2", "space_group": "P2_1/m", "property": "electric field gradients and quadrupole couplings", "method": {"name": "r²SCAN", "program": "dft", "known_error": "In our tests on 74 crystals, none a known magnet or with a U, 83 quadrupole couplings lay typically 10% from the measured ones, but small ones can be far off, and in four salts with nearly degenerate d orbitals Fe's Mössbauer splittings were mostly 1.6 to 3 times too large."}, "notes": ["The gradients are for atoms at rest. Vzz is the tensor's principal value of largest size. A coupling is the size of eQVzz/h, for the isotope's tabulated quadrupole moment Q (Stone, IAEA, INDC(NDS)-0833, 2021). A site's number counts its element's sites in the structure's order.", "The gradients are those of the magnetic state, whose order, uneven filling of the orbitals or slight distortion can give a site a gradient or an asymmetry that the structure's symmetry forbids. Where it makes a site's atoms differ, the largest is given. An NQR line leaves out the hyperfine field of that order, which would split it.", "The remaining notes are on the crystal's structure and ground state.", "r²SCAN can give a metal moments that are too large, or that the real one lacks, and can choose the wrong order."], "caution": "Some of these results are doubtful; see the notes after them.", "structure": {"cell": {"a": 8.521, "b": 7.727, "c": 11.169, "beta": 113.64}, "sites": [["Ba", "2e", 0.17, 0.25, 0.0004], ["Ba", "2e", 0.743, 0.25, 0.2008], ["Ba", "4f", 0.2249, 0.5004, 0.44], ["Sr", "2e", 0.5464, 0.25, 0.7943], ["Ag", "2e", 0.1355, 0.25, 0.6674], ["Ag", "2e", 0.4611, 0.25, 0.3283]], "relaxed_in": "r²SCAN", "starting_structure": "a calculated one from the Alexandria database"}, "values": {"sites": {"Ba1": {"Vzz_1e21_V_per_m2": -7.83, "asymmetry": 0.32, "Vzz_axis": "at 20° to its shortest bond (to Ag)", "isotope": "137Ba", "quadrupole_coupling_size_MHz": 44.7, "highest_NQR_line_MHz": 22.7}, "Ba2": {"Vzz_1e21_V_per_m2": 5.11, "asymmetry": 0.21, "Vzz_axis": "at 83° to its shortest bond (to Ag)", "isotope": "137Ba", "quadrupole_coupling_size_MHz": 29.2, "highest_NQR_line_MHz": 14.7}, "Ba3": {"Vzz_1e21_V_per_m2": 8.93, "asymmetry": 0.21, "Vzz_axis": "at 60° to its shortest bond (to Ag)", "isotope": "137Ba", "quadrupole_coupling_size_MHz": 50.9, "highest_NQR_line_MHz": 25.6}, "Sr": {"Vzz_1e21_V_per_m2": 2.42, "asymmetry": 0.21, "isotope": "87Sr", "quadrupole_coupling_size_MHz": 17.8, "highest_NQR_line_MHz": 2.96}, "Ag1": {"Vzz_1e21_V_per_m2": 4.41, "asymmetry": 0.28}, "Ag2": {"Vzz_1e21_V_per_m2": 6.78, "asymmetry": 0.63}}}, "ground_state": {"method": "r²SCAN", "program": "dft", "energy_above_hull_meV_per_atom": 57, "magnetic_order": "ferromagnetic"}, "notes_on_the_results": {"notes": ["At Ba2, a coarser mesh of k-points changes the gradient by 22%.", "At Sr, Ag1 and Ag2, a coarser mesh of k-points may change the gradient by up to a quarter, or by 0.04 × 10²¹ V/m² where it is small."]}, "run_times": {"this_property": ["r²SCAN single point with electric field gradients, with its SCF unconverged, 2 runs (14 atoms, 280 k-points, spin-polarised): 18 to 26 min each on 16 vCPUs (Intel Xeon).", "r²SCAN single point with electric field gradients (14 atoms, 280 k-points, spin-polarised): 15 min on 32 vCPUs (Intel Xeon).", "r²SCAN single point with electric field gradients (14 atoms, 150 k-points, spin-polarised): 6.8 min on 16 vCPUs (Intel Xeon).", "Together these used 22 vCPU-hours."]}}